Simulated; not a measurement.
{"step": "CH3C(C)CH2* → CH2C(C)CH2* + H*", "face": "D0₂₃-ZrAl₃(110)", "about": "Part of a network of reactions for the thermal atomic layer deposition of ZrAl3 on itself. The slab was cut from the crystal at rev-vdW-DF2's lattice (a = 4.007, c = 17.296 Å), and is 8.6 Å thick, with its lowest 57% of atoms held and Al outermost. In rev-vdW-DF2 it had the lowest surface energy of 26 endings of 5 low-index faces that aren't polar, each in its smallest cell, at chemical potentials midway between those of the film's equilibria with its two neighbouring solids. In rev-vdW-DF2's tests of this slab with Cl, CO and an adatom, a finer k-mesh than the energies' moved an energy of adsorption by up to 0.03 eV (1.9%), a wider cell (where the site was the same) by 0.01 eV (0.7%), and more held layers by 0.05 eV (3.6%), where the percentages are of those energies' mean size. The film is taken to be this form of the crystal, though it may grow in another, or be amorphous.", "method": "Plane-wave PAW DFT in our DFT code. rev-vdW-DF2 made the structures and vibrations, from starts that learned potentials proposed, and r²SCAN+rVV10, optB88-vdW and RPBE are single points on those structures. optB88-vdW is close kin to rev-vdW-DF2, so their agreement shows little, and RPBE has no dispersion, so it binds large fragments too weakly. A star marks what is adsorbed. Each fragment is alone in its cell on a clean face, where a film that grows is crowded and rough. Energies are electronic, with no zero-point energy unless they say so. The slab is Al66Zr18, with its lowest 48 atoms held, in a cell of 1.47 nm² by 25 Å, with a dipole correction. Its k-mesh is 2×2 shifted for structures and 3×3 shifted for energies, which are extrapolated from a Gaussian smearing of 0.2 eV. Each energy had a search for lower electronic states. rev-vdW-DF2's also tested for a magnet, and the other methods have spin only where it found one. Wavenumbers are with the slab held still, so by the reduced mass the stretch of a bond to one of its atoms is too low, by up to about half where that atom is much the lighter. Reactants and products are each at their lowest found, and apart, from runs that aren't among those timed here. Atoms count as bonded within 1.22 times the sum of their covalent radii plus 0.1 Å, and hollows of different stacking aren't told apart.", "search": "The learned potential PET-MAD began 18 scans and 40 guesses with the bonds half made, and refined the lowest, which it also tried at 24 other places. Another learned potential climbed from 32 copies of the lowest tops. DFT tried 1 of the lowest paths, and a lower one may exist. Moves between sites and conformers are taken to be faster than the step. One calculator jumped between all these structures, which is the likely cause of any warning on its trajectory's energy.", "known_errors": ["Against 15 barriers of small molecules on Ru, Rh, Ir and NiAl, derived from measurements (three are those of functionals that match molecular beams, one of them RPBE), the mean absolute error was 0.41 eV (46% of the mean size) in rev-vdW-DF2, 0.50 (55%) in r²SCAN+rVV10, 0.35 (39%) in optB88-vdW and 0.16 (18%) in RPBE. On average rev-vdW-DF2 put the 7 from the gas 0.56 eV (77%) too low, the 5 splittings on the surface 0.29 eV (31%) too low and the 3 recombinations 0.28 eV (22%) too high. In rev-vdW-DF2, 29 differences between them of over 0.2 eV (0.87 on average) were 58% off, and 86% had the right sign. So rev-vdW-DF2 missed our pass mark (0.2 eV and 25%, with differences under 50% off and 85% right in sign). RPBE met it. Trends between faces are barely tested. No measured case had a halogen, a precursor or a large ligand, or was on Mo or a silicide.", "A random 162 steps were searched again on PET-MAD alone, about three times as hard and from another seed. In rev-vdW-DF2 its top was over 0.1 eV lower (about 14% of a typical barrier) in 24, and that much higher in 11. Only 10 of the lower ones were converged saddles that lead to the products, and those were at most 0.5 eV lower.", "As a test of the program alone, VASP made r²SCAN+rVV10 single points on the same structures for 1099 steps of smaller fragments without spin. Its barriers differed from our DFT code's by a mean 0.004 eV (0.6% of their mean size), and by at most 0.03."], "outcome": "The top is a saddle that was converged on DFT's forces, with a negative curvature along its mode. DFT relaxations from its two sides gave the structures before and after it. Those could stop at 0.05 eV/Å, so either may be a shelf and no true minimum.", "top_above_the_reactants_eV": {"rev-vdW-DF2": 1.1, "r²SCAN+rVV10": 1.13, "optB88-vdW": 1.16, "RPBE": 1.18, "range": "0.08 eV, 7% of their mean size (0.06 eV without RPBE)"}, "reaction_energy_eV": {"rev-vdW-DF2": -0.01, "r²SCAN+rVV10": -0.02, "optB88-vdW": -0.01, "RPBE": 0.09, "range": "0.11 eV, of values near zero (0.01 eV without RPBE)", "signs": "too near zero to tell"}, "rates": {"about": "By transition-state theory, at kT/h over the highest in free energy of the top and the two sides, with no tunnelling, diffusion or count of equivalent paths. Where two fragments meet, a constant is per site, and is to be multiplied by both coverages. The adsorbate's atoms vibrate harmonically on a rigid slab, with imaginary modes and those under 50 cm⁻¹ raised to that, which understates the entropy of what is loosely bound.", "°C": [200, 300, 400], "forward": {"rev-vdW-DF2_zero_point_change_to_the_top_eV": -0.17, "rev-vdW-DF2_prefactor_over_the_top_at_300_°C_per_s": "4.3e+12", "log10_rate_constant_per_s": {"rev-vdW-DF2": [2.6, 4.4, 5.7], "r²SCAN+rVV10": [2.3, 4.1, 5.4], "optB88-vdW": [2.0, 3.9, 5.3], "RPBE": [1.8, 3.8, 5.1], "range": [0.8, 0.6, 0.6], "range_without_RPBE": [0.6, 0.5, 0.4]}}, "backward": {"rev-vdW-DF2_zero_point_change_to_the_top_eV": -0.02, "rev-vdW-DF2_prefactor_over_the_top_at_300_°C_per_s": "1.4e+13", "log10_rate_constant_per_s": {"rev-vdW-DF2": [1.5, 3.6, 5.0], "r²SCAN+rVV10": [1.1, 3.2, 4.8], "optB88-vdW": [0.9, 3.1, 4.6], "RPBE": [1.7, 3.8, 5.2], "range": [0.8, 0.7, 0.6], "range_without_RPBE": [0.6, 0.5, 0.4]}}}, "in_rev-vdW-DF2": {"apart": {"CH3C(C)CH2*": "C to 2 Al and 1 Zr; C to 1 Al", "CH2C(C)CH2*": "C to 2 Al and 1 Zr; C to 1 Zr; C to 1 Al (×2)", "H*": "H to 2 Al"}, "along_the_path": {"before": {"eV_against_the_top_on_the_structures_mesh": -1.11, "parting_C6–H9_Å": 1.1, "bonded": "C to 2 Al and 1 Zr; C to 1 Al"}, "top": {"eV_against_the_top_on_the_structures_mesh": 0.0, "parting_C6–H9_Å": 1.59, "bonded": "C to 2 Al and 1 Zr; C to 1 Zr; C to 1 Al (×2); H to 1 Al"}, "after": {"eV_against_the_top_on_the_structures_mesh": -1.03, "parting_C6–H9_Å": 2.62, "bonded": "C to 2 Al and 1 Zr; C to 1 Zr; C to 1 Al (×2); H to 2 Al"}}, "at_the_top": {"bonds_to_the_slab_Å": {"C1–Al(s)": [1.98, 1.99], "C1–Zr(s)": [2.41], "C2–Zr(s)": [2.8], "C3–Al(s)": [2.07], "C6–Al(s)": [2.42], "H9–Al(s)": [1.73]}, "own_bonds_Å": {"C1–C2": 1.42, "C2–C3": 1.5, "C3–H4": 1.1, "C3–H5": 1.1, "C2–C6": 1.48, "C6–H7": 1.1, "C6–H8": 1.1}, "bader_charge_e": -2.93, "bader_charges_e": {"C1": -1.6, "C2": -0.08, "C3": -0.58, "H4": 0.01, "H5": 0.0, "C6": -0.23, "H7": 0.03, "H8": 0.03, "H9": -0.51}, "work_function_eV": {"clean": 4.21, "with_it": 4.09}, "d_band_centre_of_the_bonded_atoms_when_clean_eV": 1.24, "largest_move_of_a_slab_atom_Å": 0.21, "wavenumbers_cm-1": "1220i 150 214 245 290 334 385 424 477 587 608 643 816 858 949 997 1030 1090 1176 1291 1375 1397 1504 2942 2975 3006 3054", "structure_Å": "C1 0.00 0.00 0.61; C2 -0.92 0.81 1.33; C3 -0.61 2.23 1.72; H4 0.47 2.40 1.78; H5 -1.10 2.52 2.66; C6 -2.20 0.28 1.84; H7 -2.53 0.73 2.78; H8 -2.23 -0.82 1.86; H9 -3.68 0.18 1.26; Zr(s) -0.86 0.86 -1.47; Al(s) 1.79 0.43 -0.13; Al(s) -0.32 -1.80 -0.15; Al(s) -1.29 3.41 0.17; Al(s) -3.36 1.31 -0.02"}}, "run_times": ["a search for a fragment's poses with the learned potential PET-MAD (93 atoms): 788 s on 16 vCPUs (AMD EPYC).", "a search for a step's saddles with the learned potential PET-MAD (93 atoms): 1,356 s on 16 vCPUs (Intel Xeon).", "rev-vdW-DF2 search for a saddle and its ends in our DFT code, with the learned potential PET-MAD choosing the steps (93 atoms): 244 s on 16 vCPUs (AMD EPYC).", "rev-vdW-DF2 relaxation of a slab in our DFT code (84 atoms): 34 s on 16 vCPUs (Intel Xeon).", "rev-vdW-DF2 single point on a slab in our DFT code, with a search for lower electronic states, 3 runs (84 to 93 atoms): 63 to 272 s each on 16 vCPUs (AMD EPYC, Intel Xeon).", "r²SCAN+rVV10 single point on a slab in our DFT code, with a search for lower electronic states, 2 runs (84 to 93 atoms): 99 to 220 s each on 16 vCPUs (AMD EPYC).", "optB88-vdW single point on a slab in our DFT code, with a search for lower electronic states, 2 runs (84 to 93 atoms): 56 to 121 s each on 16 vCPUs (AMD EPYC, Intel Xeon).", "RPBE single point on a slab in our DFT code, with a search for lower electronic states, 2 runs (84 to 93 atoms): 31 to 61 s each on 16 vCPUs (AMD EPYC).", "searches for saddles and their ends with a learned potential, and not DFT (93 atoms): 14 s on one shared H100.", "rev-vdW-DF2 force constants of an adsorbate by finite differences in our DFT code, 2 runs (93 atoms): 498 to 668 s each on 16 vCPUs (AMD EPYC, Intel Xeon)."]}